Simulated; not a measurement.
{"formula": "MgZrPd2Ga2", "space_group": "P-3m1", "property": "relaxed structure and formation energy", "method": {"name": "r²SCAN", "program": "dft", "known_error": "On alloys and other crystals with few anions or none in our tests, it missed measured formation enthalpies by 0.05 eV per atom and volumes by 1.5% on average. Its competing phases and elements may have used any of our builds. Put on one zero, their energies agreed within 0.13 meV per atom in nine of ten, but about one magnetic run in fifty ended in another state."}, "notes": ["A learned potential took the relaxation's first steps, and DFT finished it. No distortion of lower symmetry was looked for, except any that an order of spins or orbitals brings, so the crystal may be unstable against one.", "The hull is built from a list of measured and predicted phases of these elements, in the same method. Most of those were relaxed by a learned potential and then loosely by DFT, which in a few left the potential's cell as it was.", "In our tests the cohesive energies of 22 transition metals missed by 0.4 eV per atom on average, and a compound carries its elements' errors in proportion.", "The states at the Fermi level are averaged over about 0.1 eV.", "Our list of phases has no other structure of this formula, so none was compared."], "values": {"formation_energy_eV_per_atom": -0.661, "energy_above_hull_meV_per_atom": 64, "cohesive_energy_eV_per_atom": 4.21, "band_gap_eV": 0.0, "states_at_fermi_level_per_eV_per_atom": 0.53, "unenhanced_sommerfeld_coefficient_mJ_per_K2_per_mol_of_atoms": 1.24, "density_g_per_cm3": 7.68, "volume_Å3_per_atom": 16.85, "magnetic_order": "none", "dimensions_of_bonding": 3, "is_polar": false, "nearest_neighbours_Å": {"Pd–Ga": 2.53, "Mg–Pd": 2.93, "Zr–Ga": 2.95}, "neighbours": {"Mg": "6 Pd at 2.93 Å, 6 Ga at 2.95 Å and 2 Zr at 3.04 Å", "Zr": "6 Ga at 2.95 Å, 6 Pd at 2.97 Å and 2 Mg at 3.04 Å", "Pd": "5 Ga (3 at 2.53, 1 at 2.99 and 1 at 3.09 Å), 3 Mg at 2.93 Å and 3 Zr at 2.97 Å", "Ga": "5 Pd (3 at 2.53, 1 at 2.99 and 1 at 3.09 Å), 3 Mg at 2.95 Å and 3 Zr at 2.95 Å"}, "shortest_distances_of_other_pairs_Å": {"Pd–Pd": 3.89, "Ga–Ga": 3.94}, "lowest_mixture_of_other_formulas": [{"formula": "Mg3Pd4Ga", "space_group": "I4/mmm", "share_of_atoms": 0.444, "formation_energy_eV_per_atom": -0.717, "structure_is_from": "Alexandria"}, {"formula": "ZrPdGa2", "space_group": "Pnma", "share_of_atoms": 0.296, "formation_energy_eV_per_atom": -0.73, "structure_is_from": "Alexandria"}, {"formula": "Zr3Ga5", "space_group": "Cmcm", "share_of_atoms": 0.148, "formation_energy_eV_per_atom": -0.673, "structure_is_from": "the Materials Project"}, {"formula": "ZrPdGa", "space_group": "P2_1/m", "share_of_atoms": 0.111, "formation_energy_eV_per_atom": -0.814, "structure_is_by_analogy": true}], "energy_above_that_mixture_meV_per_atom": 64}, "structure": {"cell": {"a": 4.38, "c": 6.085}, "sites": [["Mg", "1a", 0, 0, 0], ["Zr", "1b", 0, 0, 0.5], ["Pd", "2d", "1/3", "2/3", 0.243], ["Ga", "2d", "1/3", "2/3", 0.7512]], "relaxed_in": "r²SCAN", "before_relaxation": {"source": "a calculated one from the Alexandria database", "space_group": "P-3m1", "cell": {"a": 4.414, "c": 6.126}, "sites": [["Mg", "1a", 0, 0, 0], ["Zr", "1b", 0, 0, 0.5], ["Pd", "2d", "1/3", "2/3", 0.241], ["Ga", "2d", "1/3", "2/3", 0.7474]]}}, "notes_on_the_results": {"notes": ["The formation energy is relative to hcp Mg, ω-Zr (lower in r²SCAN than its usual form), fcc Pd (ferromagnetic in r²SCAN, unlike the real metal; the moments lower that metal by about 10 meV per Pd atom) and α-Ga.", "No lower state came from starting with parallel or opposed spins."]}, "run_times": {"relaxation_and_ground_state": ["The learned potential PET-MAD, first guess at the structure, which DFT may not use (6 atoms): 10 s on 4 vCPUs (AMD EPYC).", "r²SCAN single point, 7 runs: from 8 s (6 atoms, 108 k-points, spin-polarised) to 19 s (12 atoms, 192 k-points, spin-polarised, light settings) on 4 vCPUs (AMD EPYC), summing to 85 s.", "r²SCAN single point, 2 runs (12 atoms, 192 k-points, spin-polarised, light settings): 12 s each on 16 vCPUs (AMD EPYC).", "r²SCAN relaxation (6 atoms, 450 k-points, 5 steps): 16 s on 4 vCPUs (AMD EPYC).", "r²SCAN relaxation (6 atoms, 972 k-points, 4 steps): 11 s on 16 vCPUs (AMD EPYC).", "r²SCAN single point with band energies (6 atoms, 486 k-points, bands at 231 k-points): 17 s on 4 vCPUs (AMD EPYC).", "Together these used 18 vCPU-minutes."]}}